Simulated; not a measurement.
{"formula": "Cs5Am2S4ICl8", "space_group": "Immm", "property": "electric field gradients and quadrupole couplings", "method": {"name": "r²SCAN+rVV10", "program": "dft", "known_error": "In our tests on 74 crystals, none a known magnet or with a U, 83 quadrupole couplings lay typically 10% from the measured ones, but small ones can be far off, and in four salts with nearly degenerate d orbitals Fe's Mössbauer splittings were mostly 1.6 to 3 times too large."}, "notes": ["The gradients are for atoms at rest. Vzz is the tensor's principal value of largest size. A coupling is the size of eQVzz/h, for the isotope's tabulated quadrupole moment Q (Stone, IAEA, INDC(NDS)-0833, 2021). A site's number counts its element's sites in the structure's order.", "Spin–orbit coupling is left out, which can move the gradients at and beside Am and I. In our tests it moved some heavy elements' by next to nothing, and Bi's in Bi₂Se₃ by over half.", "The gradients are those of the magnetic state, whose order, uneven filling of the orbitals or slight distortion can give a site a gradient or an asymmetry that the structure's symmetry forbids. Where it makes a site's atoms differ, the largest is given. An NQR line leaves out the hyperfine field of that order, which would split it.", "The remaining notes are on the crystal's structure and ground state.", "Nearly all the compounds of Am from which the hull is built are copies of like elements' compounds, so a missing competing phase is likelier than usual.", "A partly filled 5f shell has several states in r²SCAN, and a calculation can end in one that is up to 0.1 eV per atom above the lowest, with another gap and another ranking of the magnetic orders. In our tests against measurement, r²SCAN bound trivalent americium too weakly, by about 0.8 eV for each Am atom, and tetravalent by 0.4. So it can make americium divalent where it really isn't.", "The ground state's moments on americium are the spins alone, without the orbital moments that spin–orbit coupling brings. In trivalent americium, the usual kind, the orbital moment cancels the spin, so americium may really have no moment.", "r²SCAN puts the filled 5f levels of americium too high and the empty ones too low, so the real gap may be much wider than r²SCAN's, as it was by 1.5 to 2 eV in our tests of three dioxides.", "r²SCAN+rVV10 can choose the wrong magnetic order, or give one to a crystal that really has none."], "caution": "Some of these results are doubtful; see the notes after them.", "values": {"sites": {"Cs1": {"Vzz_1e21_V_per_m2": 1.84, "asymmetry": 0.6, "isotope": "133Cs", "quadrupole_coupling_size_MHz": 0.153, "highest_NQR_line_MHz": 0.031}, "Cs2": {"Vzz_1e21_V_per_m2": -3.62, "asymmetry": 0.09, "isotope": "133Cs", "quadrupole_coupling_size_MHz": 0.3, "highest_NQR_line_MHz": 0.064}, "Am": {"Vzz_1e21_V_per_m2": null}, "S": {"Vzz_1e21_V_per_m2": 18.3, "asymmetry": 0.1, "isotope": "33S", "quadrupole_coupling_size_MHz": 30.7, "highest_NQR_line_MHz": 15.4}, "I": {"Vzz_1e21_V_per_m2": -2.31, "asymmetry": 0.99, "isotope": "127I", "quadrupole_coupling_size_MHz": 38.5, "highest_NQR_line_MHz": 10.2}, "Cl1": {"Vzz_1e21_V_per_m2": 5.09, "asymmetry": 0.32, "Vzz_axis": "at 12° to its shortest bond (to Am)", "isotope": "35Cl", "quadrupole_coupling_size_MHz": 10.0, "highest_NQR_line_MHz": 5.11}, "Cl2": {"Vzz_1e21_V_per_m2": 1.85, "asymmetry": 0.61, "Vzz_axis": "at 21° to its shortest bond (to Am)", "isotope": "35Cl", "quadrupole_coupling_size_MHz": 3.65, "highest_NQR_line_MHz": 1.94}}}, "structure": {"cell": {"a": 7.361, "b": 10.492, "c": 17.371}, "sites": [["Cs", "2a", 0, 0, 0], ["Cs", "8l", 0, 0.2651, 0.3326], ["Am", "4j", 0.5, 0, 0.3862], ["S", "8n", 0.2499, 0.4044, 0], ["I", "2b", 0, 0.5, 0.5], ["Cl", "8l", 0, 0.2432, 0.1335], ["Cl", "8m", 0.2485, 0, 0.2746]], "relaxed_in": "r²SCAN+rVV10", "starting_structure": "a guess, made by putting other elements into another crystal's structure, with its cell estimated from like compounds, by learned potentials and a fit to DFT's volumes"}, "ground_state": {"method": "r²SCAN+rVV10", "program": "dft", "energy_above_hull_meV_per_atom": 36, "magnetic_order": "antiferromagnetic"}, "notes_on_the_results": {"notes": ["In 10²¹ V/m², Vzz comes out as −5.83 (asymmetry 0.44) at Am. That isn't given as a value, since the f shell may be partly filled, and this calculation can't be relied on for which of its orbitals are filled.", "By Löwdin's projections, Cl1's p orbital along the axis of Vzz holds 1.74 electrons, and the two across it 1.82 each on average; Cl2's p orbital along the axis of Vzz holds 1.79 electrons, and the two across it 1.80 each on average. These counts move charge from anions to cations, so they compare only between sites with like neighbours, and to about 0.03 electron. In our tests an imbalance of under 0.2 electron followed the gradient poorly.", "Where the asymmetry is near 1, Vzz's sign and axis say little.", "The remaining notes are on the crystal's structure and ground state.", "The ground state's band edges weren't searched for again with spin–orbit coupling, so its gap with that may be too wide."]}, "run_times": {"this_property": ["r²SCAN+rVV10 single point with electric field gradients (40 atoms, 48 k-points, spin-polarised): 2.7 min on 16 vCPUs (Intel Xeon).", "r²SCAN+rVV10 single point (40 atoms, 48 k-points, spin-polarised): 3.9 min on 16 vCPUs (Intel Xeon).", "Together these used 1.8 vCPU-hours."]}}